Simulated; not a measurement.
{"formula": "TaRuPd2", "space_group": "P4/mmm", "property": "surface energy and work function", "of": {"face": "(0 0 1)", "terminations": ["TaRu, with 2 Pd at 2.03 Å beneath it as cut", "2 Pd, with TaRu at 2.03 Å beneath it as cut"]}, "method": {"name": "r²SCAN on a slab", "program": "dft", "known_error": "In our r²SCAN tests, work functions were 0.2 eV too low on average and up to 0.7 (37 faces of 16 crystals), and five elements' mean surface energies within 21% of measurement; compounds' are untested."}, "notes": ["The surface stress is rough: in our test on one face of a metal, it went from 0.8 to 1.9 N/m with the mesh and the thickness.", "The cut breaks 27.3 Ru–Pd (2.79 Å) and 27.3 Ta–Pd (2.79 Å) bonds per nm², for the two new faces together.", "The slab's two sides differ, so its energy and stress are their means, and any pair of numbers is in the order of the terminations.", "The slab is bare and stoichiometric. A learned potential (PET-OMat) chose its cut and starting positions, from which r²SCAN relaxed it, with its middle held. A reconstruction may have been missed, and no other thickness was tried.", "The values leave out spin–orbit coupling."], "structure": {"cell": {"a": 3.828, "c": 4.065}, "sites": [["Ta", "1a", 0, 0, 0], ["Ru", "1c", 0.5, 0.5, 0], ["Pd", "2e", 0, 0.5, 0.5]], "relaxed_in": "r²SCAN", "starting_structure": "a calculated one, made by putting other elements into a structure from the Materials Project or the Crystallography Open Database and relaxing it with the learned potential PET-OMat", "slab": {"atoms": 16, "thickness_A": 16.3, "surface_cell": {"a": 3.83, "b": 3.83, "gamma": 90.0}}}, "values": {"mean_surface_energy_J_per_m2": 2.42, "work_function_eV": [5.04, 4.23], "mean_tensile_surface_stress_averaged_over_directions_N_per_m": 2.2, "outer_atoms_move_out_from_slab_middle_A": [{"Ta": -0.07, "Ru": 0.03}, {"Pd": -0.12}]}, "ground_state": {"method": "r²SCAN", "program": "dft", "energy_above_hull_meV_per_atom": 57, "magnetic_order": "none"}, "notes_on_the_results": {"notes": ["Another cut of this face gives 2.34 J/m²."]}, "run_times": {"this_property": ["The learned potential PET-OMat, first guess at the structure, which DFT may not use (4 atoms): 8 s on 4 vCPUs (Intel Xeon).", "The learned potential PET-OMat, screening and relaxations of candidate slabs, 3 runs (at most 112 atoms): from 22 s (1 face) to 70 s (13 faces) on 16 vCPUs (Intel Xeon), summing to 1.9 min.", "r²SCAN relaxation in a fixed cell, 2 runs (49 k-points, cell with vacuum, 5 steps): 67 s (28 atoms) and 2.6 min (32 atoms) on 4 vCPUs (Intel Xeon).", "r²SCAN single point, 4 runs: from 12 s (8 atoms, 1,600 k-points) to 94 s (32 atoms, 100 k-points, cell with vacuum) on 4 vCPUs, summing to 3.6 min.", "r²SCAN relaxation in a fixed cell, 3 runs (cell with vacuum): from 20 s (16 atoms, 90 k-points, 4 steps) to 92 s (32 atoms, 49 k-points, 6 steps) on 16 vCPUs (Intel Xeon), summing to 2.3 min.", "r²SCAN single point, 3 runs: from 13 s (4 atoms, 3,570 k-points) to 52 s (16 atoms, 225 k-points, cell with vacuum) on 4 vCPUs (AMD EPYC), summing to 81 s.", "r²SCAN single point, 3 runs: from 15 s (8 atoms, 1,700 k-points) to 97 s (32 atoms, 100 k-points, cell with vacuum) on 16 vCPUs (Intel Xeon), summing to 2.3 min.", "Together these used 2.3 vCPU-hours.", "These runs were for 5 cuts of its faces together."]}}